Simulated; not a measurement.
{"formula": "RbLi2NbS4", "space_group": "I-42m", "property": "band gap", "method": {"name": "HSE06, without phonons or spin–orbit coupling, but for the values that name the coupling", "program": "dft", "known_error": "In our tests on 150 semiconductors to which it gave 1 to 4 eV, HSE06 missed the measured gap by 0.3 eV on average, and was up to about 1 eV too narrow in ionic ones."}, "notes": ["Coordinates of k are in the reciprocal axes of the conventional cell."], "structure": {"cell": {"a": 6.74, "c": 8.549}, "sites": [["Rb", "2a", 0, 0, 0], ["Li", "4d", 0, 0.5, 0.25], ["Nb", "2b", 0, 0, 0.5], ["S", "8i", 0.1935, 0.1935, 0.3426]], "relaxed_in": "r²SCAN+rVV10", "starting_structure": "a calculated one from the Alexandria database"}, "values": {"band_gap_eV": 3.07, "gap_type": "direct", "valence_top_at": "zone-boundary point k = (0, 0, 1)", "conduction_bottom_at": "zone-boundary point k = (0, 0, 1)", "least_direct_gap_eV": 3.07, "band_gap_with_spin_orbit_eV": 3.06}, "ground_state": {"method": "r²SCAN+rVV10", "program": "dft", "energy_above_hull_meV_per_atom": 48, "band_gap_eV": 2.43, "magnetic_order": "none"}, "notes_on_the_results": {"notes": ["The gap with spin–orbit coupling is HSE06's, less the 0.01 eV that the coupling takes from the gap in r²SCAN on this structure."]}, "run_times": {"this_property": ["HSE06 single point with band energies (8 atoms, 75 k-points, bands at 6 k-points): 27 s on 16 vCPUs (Intel Xeon).", "r²SCAN single point, 2 runs (8 atoms): 8 s (75 k-points) and 13 s (192 k-points) on 4 vCPUs (Intel Xeon).", "r²SCAN single point with band energies, 3 runs (8 atoms, 75 k-points): from 11 s (bands at 12 k-points) to 15 s (bands at 30 k-points) on 4 vCPUs (Intel Xeon), summing to 41 s.", "r²SCAN+SOC single point with band energies (8 atoms, 75 k-points, with a search for the band edges over many further k-points): 16 s on 16 vCPUs (Intel Xeon).", "Together these used 16 vCPU-minutes.", "Of these, the runs added for a study of the band edges with spin–orbit coupling (methods run: r²SCAN, r²SCAN+SOC) used 8.4 vCPU-minutes.", "A calculation may also rest on runs that weren't added for it."]}}